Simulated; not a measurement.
{"property": "core-level binding energies and their shifts (XPS)", "surface": "bare β-Ga₂O₃(010)", "species": "HBr (hydrogen bromide), after a reaction on the surface. It is split into Br (bonded to the surface's Ga) and H (bonded to the surface's O). Within the adsorbate 1 Br–H bond opened.", "structure_from": "r²SCAN+rVV10 in our DFT code relaxed it, after a search with a learned potential. That search was for the whole adsorbate and met this product on the way, so other products may lie lower, and the barrier to it wasn't calculated. In that functional it lies at -2.92 eV from the clean slab and the free adsorbate.", "series": ["Core levels of the products of the adsorption of the hydrides of Ge, As, Se and Br on bare β-Ga₂O₃(010), changing the element", "Core levels of the products of the adsorption of the hydrogen halides on bare β-Ga₂O₃(010), changing the halogen", "Core levels of the products of the adsorption of HBr on bare oxides, changing the oxide", "Core levels of the products of the adsorption of HBr on β-Ga₂O₃(010), changing how the surface is ended"], "slab": "The slab was cut from the bulk crystal, with 6 planes, of which the lowest 2 are held. Its back is bare and relaxed. Here its cell has 48 Ga, 72 O, Br and H in all, on 1.37 nm², which makes 0.73 of the added species per nm². The clean face is metastable, as a rearranged form of a slab of 120 atoms lies about 1.2 eV lower in r²SCAN+rVV10.", "definition": "A binding energy is the energy that takes one electron out of that atom's core shell, with the other electrons relaxed and the nuclei held, as in the main line of an X-ray photoelectron spectrum (XPS). It counts from the clean face's vacuum level, with the substrate's own lines held where they are on the clean face, as spectra are aligned in practice. A measured spectrum counts from the sample's Fermi level, and so lies several eV lower, so it's the distances between the lines here, the substrate's included, that compare with one. A shift is this line less the other, so that a positive one is a higher binding energy. Its initial-state part is the change in the depth of the shell's Kohn–Sham level without a hole, and its final-state part is the rest, which is negative where the hole is better screened. Satellites, multiplets and vibrations are left out.", "method": "Plane-wave PAW DFT in VASP 6.6.1, in r²SCAN, HSE06 and PBEsol, all on that one structure, with a cutoff of 450 eV, real-space projectors, Gaussian smearing of 0.05 eV, the Γ point, and the Coulomb kernel cut off across the vacuum. The PAW files are Ga_d, O, Br_GW and H. Each energy is the difference of two self-consistent total energies, with and without the hole (ΔSCF). The hole is spherical and has no spin, and the rest of the core is frozen. The runs have no spin. The electron leaves the slab. Our own classical correction turns the thin slab, with a hole in every cell, into a thick solid with one hole. It treats the hole as a charge in a layered dielectric (after Komsa and Pasquarello, Phys. Rev. Lett. 110, 095505, 2013), whose permittivity is the slab's own answer to a field in r²SCAN. With a hole the bands' fillings are held, with few or no empty bands, so VASP's warnings of too few bands and of their order are expected. The energy is minimised until a step gains under 3 meV, or for at most 16 steps (twice, if those still gain over 30), in PBEsol from the ground state's orbitals, and then in each other functional from the last one's. That aims at the state which grows out of the ground state, though where the hole pulls an empty level down, electrons can drift into it. Charges are Bader's, from critic2, and count the hole's own. They're only a rough guide to a shift, since a hole makes its atom's basin swell, and the border between two atoms of one element moves easily. So a species' gain of Bader electrons overstates what the hole draws from the slab, most of all where its atom is bonded to the surface. A bond here is a distance within about 0.4 Å of the sum of two covalent radii.", "scale": "The calculation gives only differences, so each functional is made to match one measured line of each element, which no shift depends on: Br 3d5/2 at 77.36 eV in HBr gas (as given by Beach, 1985); Ga 2p3/2 at 1116.4 eV from the Fermi level in gallium (as given by the X-Ray Data Booklet), with HSE06 made to match r²SCAN on GaMe3 gas instead; O 1s at 539.9 eV in H2O gas (as given by Ozaki et al., 2016). ", "known_errors": "Our lab check was on OH, water and small molecules on oxides, half of them on TiO₂. r²SCAN missed 14 measured shifts between two lines of one element in one sample by 0.30 eV on average, or 11% of their mean size (HSE06 by 0.31 eV and PBEsol by 0.29 eV), and by 1.1 at most, and had the right sign in 14 of the 14 of 0.2 eV or more. It missed 4 distances between lines of unlike elements by 0.34 eV on average, or 0.16% (HSE06 by 0.26 eV and PBEsol by 0.53 eV), and by 0.5 at most. That met our own marks. It had no case like this one, with such a species on this sort of substrate, so these values' errors may be larger. The scale of Ga is set in a metallic crystal, and carries over to other materials less well. On such scales r²SCAN's binding energies of gases were off from measurements by -0.1 to +0.1 eV for Sn, -1.2 to -0.3 eV for Ti, -1.1 to -0.3 eV for Cr, +0.3 to +0.4 eV for Fe and +0.2 to +0.9 eV for Co (at most 0.3%), and no other element was tested. A distance between such a line and another element's has that error too, and shifts between like compounds should be surer. On the molecules by which we chose the PAW files, r²SCAN's shifts differed on average from those of all-electron PySCF, whose whole core relaxes, by 0.08 eV for Br (3%; 4 molecules; 0.01 eV in the final-state part alone), 0.04 eV for Ga (2%; 4 molecules; 0.29 eV in the final-state part alone) and 0.03 eV for O (2%; 8 molecules; 0.05 eV in the final-state part alone). In tests on a few insulators and semiconductors, a line moved by 0.03 eV on average and 0.16 at most with the holes twice as far apart, at the same coverage (21 holes, in PBEsol); by 0.03 eV on average and 0.10 at most with a thicker slab (9 holes, in PBEsol); by 0.01 eV on average and 0.08 at most with a finer k-mesh (15 holes, in PBEsol); by 0.03 eV on average and 0.13 at most with a cutoff of 600 eV and exact projectors (9 holes, in r²SCAN). Between our thin slabs of one compound, the distance of the substrate's own lines from each other varies by up to about 0.4 eV (0.7 in SrTiO₃). No shift of a surface species from a free molecule was checked against measurements, and such a one also has the error of the face's vacuum level. The lines are for this coverage, and include the field of the species in the other cells. In three PBEsol tests outside metals, a quarter of the coverage moved a line by 0.14 to 0.37 eV, or 14 to 27% of the species' change to the vacuum level. A line also depends on its structure: bonds 0.02 Å shorter moved one molecule's Hf 4f by 0.22 eV.", "substrate": {"about": "Its own lines are of a hole on one atom near the clean slab's middle, which is only 4 Å under its outermost atoms, moved by their initial-state shifts to the mean of that element's atoms there.", "binding_energy_eV": {"Ga 2p3/2": {"r²SCAN": 1123.11, "HSE06": 1123.21, "PBEsol": 1122.89}, "O 1s": {"r²SCAN": 536.34, "HSE06": 536.29, "PBEsol": 536.42}}, "standard_deviation_of_those_atoms'_levels_in_r²SCAN_eV": {"Ga": 0.11, "O": 0.21}, "electronic_permittivity_in_the_slab's_middle_in_r²SCAN": 3.9, "change_of_the_vacuum_level_from_the_clean_face's_in_r²SCAN_eV": -0.35}, "lines": [{"line": "Br 3d5/2", "atom": "Br1", "which_is": "Br, bonded to 2 Ga of the surface", "atoms_like_it_with_itself": 1, "bond_lengths_ang": {"surface Ga": [2.41, 2.57]}, "height_over_the_clean_face's_outermost_heavy_atom_ang": 1.8, "binding_energy_eV": {"r²SCAN": 75.74, "HSE06": 75.77, "PBEsol": 75.73}, "shifts": [{"from": "free HBr's Br bonded to H", "eV": {"r²SCAN": -1.62, "HSE06": -1.59, "PBEsol": -1.63}, "initial-state_part_in_r²SCAN_eV": 0.77, "final-state_part_in_r²SCAN_eV": -2.39}], "in_r²SCAN": {"bader_charge_without_and_with_the_hole_e": [-0.46, 0.16], "species'_gain_of_bader_electrons_with_the_hole": 0.38, "correction_for_the_hole's_images_already_included_eV": 2.35}}, {"line": "Ga 2p3/2", "atom": "Ga2", "which_is": "surface Ga bonded to 3 O, and to Br of the species", "atoms_like_it_with_itself": 1, "bond_lengths_ang": {"O": [1.76, 1.83, 1.87], "species Br": [2.57]}, "height_over_the_clean_face's_outermost_heavy_atom_ang": -0.1, "binding_energy_eV": {"r²SCAN": 1123.26, "HSE06": 1123.35, "PBEsol": 1123.07}, "shifts": [{"from": "the substrate's own line", "eV": {"r²SCAN": 0.15, "HSE06": 0.14, "PBEsol": 0.18}, "initial-state_part_in_r²SCAN_eV": 0.27, "final-state_part_in_r²SCAN_eV": -0.12}], "in_r²SCAN": {"bader_charge_without_and_with_the_hole_e": [1.79, 2.12], "correction_for_the_hole's_images_already_included_eV": 2.18}}, {"line": "Ga 2p3/2", "atom": "Ga3", "which_is": "surface Ga bonded to 3 O, and to Br of the species", "atoms_like_it_with_itself": 1, "bond_lengths_ang": {"O": [1.81, 1.82, 1.87], "species Br": [2.41]}, "height_over_the_clean_face's_outermost_heavy_atom_ang": -0.1, "binding_energy_eV": {"r²SCAN": 1124.02, "HSE06": 1124.12, "PBEsol": 1123.79}, "shifts": [{"from": "the substrate's own line", "eV": {"r²SCAN": 0.91, "HSE06": 0.9, "PBEsol": 0.9}, "initial-state_part_in_r²SCAN_eV": 0.98, "final-state_part_in_r²SCAN_eV": -0.07}], "in_r²SCAN": {"bader_charge_without_and_with_the_hole_e": [1.81, 2.13], "correction_for_the_hole's_images_already_included_eV": 2.19}}, {"line": "O 1s", "atom": "O4", "which_is": "surface O bonded to H and 2 Ga", "atoms_like_it_with_itself": 1, "bond_lengths_ang": {"H": [0.96], "Ga": [1.87, 2.03]}, "height_over_the_clean_face's_outermost_heavy_atom_ang": 0.0, "binding_energy_eV": {"r²SCAN": 538.64, "HSE06": 538.61, "PBEsol": 538.56}, "shifts": [{"from": "the substrate's own line", "eV": {"r²SCAN": 2.29, "HSE06": 2.32, "PBEsol": 2.14}, "initial-state_part_in_r²SCAN_eV": 1.44, "final-state_part_in_r²SCAN_eV": 0.85}], "in_r²SCAN": {"bader_charge_without_and_with_the_hole_e": [-1.29, -0.81], "correction_for_the_hole's_images_already_included_eV": 2.18}}], "agreement_of_the_functionals": {"shifts_whose_sign_they_agree_on": 4, "shifts_whose_sign_they_disagree_on": 0, "their_mean_span": "0.07 eV, or 5% of the shifts' mean size"}, "clean_face's_top_atoms'_binding_energies_in_r²SCAN_eV": ["O bonded to 2 Ga, 0.0 Å deep: 535.48", "Ga bonded to 3 O, 0.4 Å deep: 1123.61", "O bonded to 3 Ga, 0.0 Å deep: 536.66", "Ga bonded to 4 O, 0.4 Å deep: 1123.31", "Ga bonded to 6 O, 1.5 Å deep: 1123.10", "O bonded to 4 Ga, 1.7 Å deep: 536.50", "Ga bonded to 4 O, 1.5 Å deep: 1122.93", "O bonded to 3 Ga, 1.7 Å deep: 536.18"], "structure": {"about": "In Å, with z along the outward normal. The atoms with lines are numbered, and the rest of the species and the slab's nearest atoms follow.", "cell_ang": [[11.595, 0.0, 0.0], [-2.913, 11.854, 0.0], [0.0, 0.0, 20.0]], "atoms": ["Br1 0.00 0.00 0.00", "Ga2 -1.38 -1.14 -1.84", "Ga3 1.13 1.08 -1.83", "O4 2.87 1.75 -1.77", "H 3.28 2.07 -0.95", "O -3.00 -1.79 -1.67", "O -0.13 2.38 -1.92", "O 1.32 0.06 -3.33", "O 0.02 -2.31 -1.94", "O -1.36 0.03 -3.30", "Ga 4.17 1.86 -3.32", "O 5.59 2.29 -1.79", "O 4.39 -0.06 -3.37", "O 4.27 3.83 -3.38", "Ga -1.47 -0.96 -4.89", "O 2.98 1.88 -4.82", "Ga 1.34 1.05 -4.91", "Ga -4.11 -1.82 -3.13", "Ga -1.65 1.95 -3.25", "Ga -0.11 -4.12 -2.24", "O 1.31 4.02 -3.56", "Ga 1.51 -1.89 -3.26", "O -1.43 -3.96 -3.56", "Ga -0.02 4.19 -2.24", "O 2.68 -1.94 -1.81", "O -3.11 -1.78 -4.79", "O -0.19 2.10 -4.92", "O 0.06 -2.03 -4.92"]}, "run_times": ["the ground state of a slab in VASP, in PBEsol and then r²SCAN and then HSE06, with its answer to a field (122 atoms): 2,464 s on 16 vCPUs (AMD EPYC).", "a core hole of a slab in VASP, in PBEsol and then r²SCAN and then HSE06, 4 runs (122 atoms): 1,303 to 2,670 s each on 16 vCPUs (AMD EPYC)."]}